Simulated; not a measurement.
{"formula": "KMgRhF6", "space_group": "Imma", "property": "Bader charges", "method": {"name": "r²SCAN, with Bader's analysis of the density", "program": "our DFT code", "known_error": "In our tests on over 100 crystals, our DFT code's and VASP's mean charges of an element differed by 0.01 e in the median, and by about 0.3 e at most, in perchlorates, where our DFT code's match a calculation with all the electrons."}, "notes": ["Sites are numbered by element in the order of the structure's list, and are given only where an element's atoms differ by 0.05 e or more.", "A Bader charge is not an oxidation state: in a salt it's usually smaller, and in an alloy it also counts how the atoms share the space.", "Our own script averages the atoms' charges, and gives any maximum of the density on a bond between two like atoms of a non-metal or metalloid to those atoms.", "The remaining notes are on the crystal's structure and ground state.", "In our tests on compounds of Rh, Ir, Pd, Pt or Au with oxygen or a halogen, the gap in r²SCAN was typically 30 to 50% narrower than HSE06's, which may itself be too wide."], "structure": {"cell": {"a": 7.186, "b": 7.187, "c": 10.414}, "sites": [["K", "4e", 0, 0.25, 0.5722], ["Mg", "4c", 0.25, 0.25, 0.25], ["Rh", "4a", 0, 0, 0], ["F", "4e", 0, 0.25, 0.3105], ["F", "4e", 0, 0.25, 0.9189], ["F", "16j", 0.2074, 0.0524, 0.1189]], "relaxed_in": "r²SCAN", "starting_structure": "a calculated one from the Alexandria database"}, "values": {"mean_charges_e": {"K": 0.94, "Mg": 1.79, "Rh": 1.68, "F": -0.74}, "charges_of_unlike_sites_e": {"F1": -0.88, "F2": -0.61, "F3": -0.73}, "mean_basin_volumes_Å3": {"K": 23.2, "Mg": 4.4, "Rh": 12.1, "F": 14.9}}, "ground_state": {"method": "r²SCAN", "program": "our DFT code", "energy_above_hull_meV_per_atom": 16, "magnetic_order": "none"}, "notes_on_the_results": {"notes": ["The basins leave out 4% of the cell, where the density is under 0.001 electrons per bohr³."]}, "run_times": {"this_property": ["Our DFT code, r²SCAN single point with Bader charges (18 atoms, 144 k-points): 21 s on 4 vCPUs (Intel Xeon)."]}}